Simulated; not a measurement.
{"formula": "Sc3AsTe", "space_group": "P2_1/m", "property": "surface energy and work function", "of": {"face": "(1 0 -1)", "termination": "Te, with Sc at 0.50 Å beneath it as cut"}, "method": {"name": "r²SCAN on a slab", "program": "dft", "known_error": "In our r²SCAN tests on four faces of Fe and Ni, work functions were 0.25 to 1.0 eV too low, and Fe's mean surface energy matched measurement; other magnets' are untested."}, "notes": ["The slab was started in the crystal's magnetic order, and no other was tried at the face.", "The surface stress is rough: in our test on one face of a metal, it went from 0.8 to 1.9 N/m with the mesh and the thickness.", "The cut breaks 14.4 Sc–Te (3.02 to 3.35 Å), 9.6 Sc–Sc (3.20 to 3.61 Å) and 4.8 Sc–As (2.75 Å) bonds per nm², for the two new faces together.", "The slab is bare and stoichiometric. A learned potential (PET-OMat) chose its cut and starting positions, from which r²SCAN relaxed it. A reconstruction may have been missed, and no other thickness was tried.", "The values leave out spin–orbit coupling."], "caution": "The crystal's structure or ground state is in some doubt; see the notes after the results.", "structure": {"cell": {"a": 6.461, "b": 3.988, "c": 8.858, "beta": 95.59}, "sites": [["Sc", "2e", 0.0176, 0.25, 0.1686], ["Sc", "2e", 0.5234, 0.25, 0.1706], ["Sc", "2e", 0.6881, 0.25, 0.5846], ["As", "2e", 0.7394, 0.25, 0.9176], ["Te", "2e", 0.2081, 0.25, 0.6515]], "relaxed_in": "r²SCAN", "starting_structure": "a calculated one from the Alexandria database", "slab": {"atoms": 40, "thickness_A": 10.9, "surface_cell": {"a": 3.99, "b": 20.89, "gamma": 90.0}}}, "values": {"surface_energy_J_per_m2": 0.75, "work_function_eV": 3.24, "tensile_surface_stress_averaged_over_directions_N_per_m": 0.9, "outer_atoms_move_out_from_slab_middle_A": {"Te": -0.26}}, "ground_state": {"method": "r²SCAN", "program": "dft", "energy_above_hull_meV_per_atom": 66, "magnetic_order": "antiferromagnetic", "kind_of_order_is_decided_in_this_method": false}, "notes_on_the_results": {"notes": ["The remaining notes are on the crystal's structure and ground state.", "The magnetic order is undecided, since the lowest states are too close to rank with confidence. DFT often gives a metal weak moments that the real one lacks, so this one's may not be real."]}, "run_times": {"this_property": ["The learned potential PET-OMat, first guess at the structure, which DFT may not use (20 atoms): 8 s on 4 vCPUs (Intel Xeon).", "The learned potential PET-OMat, screening and relaxations of candidate slabs, 4 runs: from 69 s (at most 96 atoms, 1 face) to 3.8 min (at most 96 atoms, 12 faces) on 16 vCPUs (AMD EPYC), summing to 9.7 min.", "r²SCAN relaxation in a fixed cell, 3 runs (spin-polarised, cell with vacuum, 5 steps): from 65 s (40 atoms, 20 k-points) to 1.9 min (40 atoms, 30 k-points) on 16 vCPUs, summing to 4.1 min.", "r²SCAN single point, 2 runs (spin-polarised, cell with vacuum): 5 s (20 atoms, 98 k-points) and 8 s (40 atoms, 42 k-points) on one H100 GPU.", "r²SCAN single point, 4 runs (spin-polarised): from 54 s (20 atoms, 588 k-points) to 3.0 min (40 atoms, 70 k-points, cell with vacuum) on 16 vCPUs, summing to 6.8 min.", "Together these used 5.5 vCPU-hours and 12 s of an H100.", "These runs were for 3 cuts of its faces together."]}}